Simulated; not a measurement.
{"formula": "Cu3AsSe4", "space_group": "I-42m", "property": "surface energy and work function", "of": {"face": "(1 0 2)", "termination": "Cu3AsSe4, with Cu3AsSe4 at 1.96 Å beneath it as cut"}, "method": {"name": "r²SCAN on a slab", "program": "dft", "known_error": "In our r²SCAN tests, work functions were 0.2 eV too low on average and up to 0.7 (37 faces of 16 crystals), and five elements' mean surface energies within 21% of measurement; compounds' are untested."}, "notes": ["The surface stress is rough: in our test on one face of a metal, it went from 0.8 to 1.9 N/m with the mesh and the thickness.", "The cut breaks 6.9 Cu–Se (2.38 to 2.41 Å) and 2.3 As–Se (2.45 Å) bonds per nm², for the two new faces together.", "The slab is bare and stoichiometric. A learned potential (PET-OMat) chose its cut and starting positions, from which r²SCAN relaxed it. A reconstruction may have been missed, and no other thickness was tried.", "The remaining notes are on the crystal's structure and ground state.", "r²SCAN puts Cu's and Ag's filled d levels too high, so such a compound's gap is typically 0.6 to 1.1 eV too narrow, and can close."], "caution": "Some of these results are doubtful; see the notes after them.", "values": {"surface_energy_J_per_m2": 0.29, "work_function_eV": 5.36, "tensile_surface_stress_averaged_over_directions_N_per_m": 0.5, "outer_atoms_move_out_from_slab_middle_A": {"Se": {"least": -0.12, "greatest": 0.2}, "Cu": {"least": -0.61, "greatest": -0.49}, "As": 0.11}}, "structure": {"cell": {"a": 5.567, "c": 11.045}, "sites": [["Cu", "2a", 0, 0, 0], ["Cu", "4d", 0, 0.5, 0.25], ["As", "2b", 0, 0, 0.5], ["Se", "8i", 0.2463, 0.2463, 0.1289]], "relaxed_in": "r²SCAN", "starting_structure": "a calculated one from the Materials Project", "slab": {"atoms": 48, "thickness_A": 11.8, "surface_cell": {"a": 5.57, "b": 15.68, "gamma": 90.0}}}, "ground_state": {"method": "r²SCAN", "program": "dft", "energy_above_hull_meV_per_atom": 0, "magnetic_order": "none"}, "notes_on_the_results": {"notes": ["The atoms of so soft a crystal can stay where the learned potential left them, with forces under the limit, so the outer atoms' moves are unsure.", "The remaining notes are on the crystal's structure and ground state.", "Learned potentials relaxed some other structures of this formula and put them higher, and DFT didn't calculate them, so one may still be lower."]}, "run_times": {"this_property": ["The learned potential PET-OMat, first guess at the structure, which DFT may not use (8 atoms): 14 s on 4 vCPUs (AMD EPYC).", "The learned potential PET-OMat, screening and relaxations of candidate slabs, 3 runs (at most 112 atoms): from 23 s (1 face) to 2.6 min (13 faces) on 16 vCPUs (Intel Xeon), summing to 3.7 min.", "r²SCAN relaxation in a fixed cell, 3 runs (cell with vacuum): from 4.9 min (24 atoms, 36 k-points, 6 steps) to 15 min (48 atoms, 21 k-points, 4 steps) on 16 vCPUs (AMD EPYC), summing to 26 min.", "r²SCAN single point, 4 runs: from 61 s (24 atoms, 64 k-points, cell with vacuum) to 8.6 min (48 atoms, 40 k-points, cell with vacuum) on 16 vCPUs (AMD EPYC), summing to 13 min.", "r²SCAN single point, 2 runs (8 atoms): 76 s (1,200 k-points) and 76 s (1,088 k-points) on 4 vCPUs (AMD EPYC).", "Together these used 12 vCPU-hours.", "These runs were for 3 cuts of its faces together."]}}